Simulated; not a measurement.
{"formula": "C9H8ClCoN3O3", "space_group": "Cc", "property": "relaxed structure and formation energy", "method": {"name": "r²SCAN+rVV10", "program": "dft", "known_error": "On molecular and organic crystals with hydrogen in our tests, none with a Hubbard U, it put 14 formation energies 0.1 eV per atom below their measured enthalpies, and made volumes 5% too small, on average. Its competing phases and elements may have used one too. Put on one zero, their energies agreed within 0.13 meV per atom in nine of ten, but about one magnetic run in fifty ended in another state."}, "notes": ["The hull is built from a list of measured and predicted phases of these elements, in the same method. Most of those were relaxed by a learned potential and then loosely by DFT, which in a few left the potential's cell as it was.", "In our tests the cohesive energies of 22 transition metals missed by 0.4 eV per atom on average, and a compound carries its elements' errors in proportion.", "The formation energy leaves out zero-point energy, which matters with so much hydrogen, and in our tests those of compounds rich in N–H bonds lay 0.06 to 0.19 eV per atom below their measured enthalpies.", "An organic compound can lie far above the hull and still keep, since its bonds change only over high barriers.", "The groups are judged by their atoms' distances, and leave out bonds to metals.", "A label such as C1 counts that element's sites, in the structure's order.", "Our list of phases has no other structure of this formula, so none was compared.", "Without a U, the gap in r²SCAN+rVV10 of a compound with moments on an open d shell can be several times too narrow.", "r²SCAN+rVV10 can choose the wrong magnetic order, or give one to a crystal that really has none."], "caution": "Some of these results are doubtful; see the notes after them.", "values": {"formation_energy_eV_per_atom": -0.346, "energy_above_hull_meV_per_atom": 202, "cohesive_energy_eV_per_atom": 5.04, "band_gap_eV": 1.58, "gap_is_direct": false, "least_direct_gap_eV": 1.63, "density_g_per_cm3": 1.84, "volume_Å3_per_atom": 10.88, "magnetic_order": "ferromagnetic", "kind_of_order_is_decided_in_this_method": false, "net_moment_μB_per_formula_unit": 3.0, "covalent_groups_of_non_metals_per_formula_unit": {"C9H6N3O2": 1, "H2O": 1}, "dimensions_of_bonding": 3, "is_polar": true, "nearest_neighbours_Å": {"O–H": 0.98, "N–H": 1.02, "C–H": 1.08, "C–O": 1.25, "N–N": 1.33, "C–N": 1.34, "C–C": 1.38, "Co–O": 2.03, "H–Cl": 2.25}, "neighbours": {"Co": "3 O (1 at 2.03, 1 at 2.09 and 1 at 2.13 Å), 2 N at 2.11 Å and 1 Cl at 2.43 Å [CoO₃N₂Cl octahedron, angles 78 to 107°]", "C1, C4 and C8": "1 H at 1.08 to 1.09 Å and 2 C at 1.38 to 1.40 Å (C–C–C 105 to 120°)", "C2 and C6": "1 H at 1.08 Å, 1 N at 1.34 Å and 1 C at 1.38 to 1.39 Å (N–C–C 123°)", "C3 and C9": "1 N at 1.34 to 1.36 Å and 2 C at 1.39 to 1.47 Å", "C5": "2 O at 1.25 and 1.27 Å (126° apart) and 1 C at 1.47 Å", "C7": "3 C (2 at 1.40 and 1 at 1.45 Å)", "O1": "2 H at 0.98 Å (111° apart) and 1 Co at 2.13 Å", "O2 and O3": "1 C at 1.25 to 1.27 Å and 1 Co at 2.03 to 2.09 Å (C–O–Co 116 to 126°)", "N1": "2 C at 1.34 Å (118° apart) and 1 Co at 2.11 Å", "N2": "1 H at 1.02 Å, 1 N at 1.33 Å and 1 C at 1.36 Å (N–N–C 112°)", "N3": "1 N at 1.33 Å, 1 C at 1.34 Å (N–N–C 106°) and 1 Co at 2.11 Å", "H1, H3, H6, H7 and H8": "1 C at 1.08 to 1.09 Å", "H2": "1 O at 0.98 Å, facing 1 Cl at 2.28 Å (O–H···Cl 165°)", "H4": "1 O at 0.98 Å, facing 1 Cl at 2.25 Å (O–H···Cl 158°)", "H5": "1 N at 1.02 Å, facing 1 O at 2.09 Å (N–H···O 129°)", "Cl": "2 H at 2.25 and 2.28 Å (bonded to other atoms) and 1 Co at 2.43 Å"}, "lowest_mixture_of_other_formulas": [{"formula": "C", "share_of_atoms": 0.325}, {"formula": "NH4CH2O2N", "space_group": "Ibam", "share_of_atoms": 0.293, "formation_energy_eV_per_atom": -0.731, "structure_is_from": "the Materials Project"}, {"formula": "NH4Cl", "space_group": "P-43m", "share_of_atoms": 0.24, "formation_energy_eV_per_atom": -0.706, "structure_is_from": "the Materials Project"}, {"formula": "Co3O4", "space_group": "Fd-3m", "share_of_atoms": 0.075, "formation_energy_eV_per_atom": -1.409, "structure_is_from": "the Materials Project"}, {"formula": "CoCO3", "space_group": "R-3c", "share_of_atoms": 0.04, "formation_energy_eV_per_atom": -1.426, "structure_is_from": "the Materials Project"}, {"formula": "N2", "space_group": "P4_2/mnm", "share_of_atoms": 0.027, "formation_energy_eV_per_atom": -0.047, "structure_is_from": "the Materials Project"}], "energy_above_that_mixture_meV_per_atom": 202}, "structure": {"cell": {"a": 8.592, "b": 19.261, "c": 6.638, "beta": 97.97}, "sites": [["Co", "4a", -0.0015, 0.2045, 0.0092], ["C", "4a", 0.0356, 0.4174, 0.1281], ["C", "4a", 0.0395, 0.0456, 0.9875], ["C", "4a", 0.0685, 0.3466, 0.1296], ["C", "4a", 0.1201, 0.0169, 0.4918], ["C", "4a", 0.205, 0.3065, 0.2238], ["C", "4a", 0.268, 0.1088, 0.0041], ["C", "4a", 0.2839, 0.0155, 0.5094], ["C", "4a", 0.3577, 0.0493, 0.0157], ["C", "4a", 0.3815, 0.0772, 0.5337], ["O", "4a", 0.0946, 0.2294, 0.739], ["O", "4a", 0.2002, 0.2417, 0.1903], ["O", "4a", 0.3113, 0.3387, 0.3346], ["N", "4a", 0.111, 0.1075, 0.9944], ["N", "4a", 0.3331, 0.1428, 0.4825], ["N", "4a", 0.4456, 0.1893, 0.5376], ["H", "4a", 0.0551, 0.0653, 0.4863], ["H", "4a", 0.0342, 0.2218, 0.6052], ["H", "4a", 0.1111, 0.4584, 0.1946], ["H", "4a", 0.1731, 0.2656, 0.7331], ["H", "4a", 0.232, 0.1598, 0.3988], ["H", "4a", 0.3218, 0.1597, 0.0062], ["H", "4a", 0.4127, 0.4528, 0.4798], ["H", "4a", 0.4841, 0.0536, 0.0279], ["Cl", "4a", 0.3958, 0.3261, 0.8208]], "relaxed_in": "r²SCAN+rVV10", "before_relaxation": {"source": "a measured one from the Crystallography Open Database", "space_group": "Cc", "cell": {"a": 8.664, "b": 19.52, "c": 6.86, "beta": 99.97}, "sites": [["Co", "4a", 0, 0.2047, 0], ["C", "4a", 0.031, 0.4159, 0.1335], ["C", "4a", 0.043, 0.0475, 0.9757], ["C", "4a", 0.0636, 0.3455, 0.1295], ["C", "4a", 0.1208, 0.015, 0.4852], ["C", "4a", 0.205, 0.3055, 0.2166], ["C", "4a", 0.2726, 0.107, 0.009], ["C", "4a", 0.2824, 0.0152, 0.5115], ["C", "4a", 0.359, 0.0481, 0.0236], ["C", "4a", 0.3788, 0.0776, 0.5396], ["O", "4a", 0.0898, 0.2358, 0.7393], ["O", "4a", 0.2039, 0.2431, 0.1716], ["O", "4a", 0.3086, 0.3368, 0.3288], ["N", "4a", 0.1166, 0.1078, 0.9885], ["N", "4a", 0.3279, 0.1412, 0.4825], ["N", "4a", 0.4398, 0.1885, 0.5342], ["H", "4a", 0.065, 0.056, 0.4741], ["H", "4a", 0.0777, 0.2109, 0.6695], ["H", "4a", 0.0983, 0.4507, 0.1883], ["H", "4a", 0.1577, 0.2642, 0.7507], ["H", "4a", 0.2351, 0.1503, 0.4207], ["H", "4a", 0.3251, 0.1487, 0.0135], ["H", "4a", 0.4342, 0.4527, 0.4597], ["H", "4a", 0.4678, 0.0501, 0.0415], ["Cl", "4a", 0.4134, 0.3253, 0.8119]]}}, "measured": ["The calculation began from the structure of COD 7245176 (Zhang et al., CrystEngComm, 2022, doi:10.1039/D2CE00468B)."], "notes_on_the_results": {"notes": ["DFT reaches this structure both by itself and after a learned potential has taken the relaxation's first steps. No distortion of lower symmetry was looked for, except any that an order of spins or orbitals brings, so the crystal may be unstable against one.", "Another state ties with parallel spins, which are shown by convention.", "The formation energy is relative to ferromagnetic fcc Co (lower in r²SCAN+rVV10 than its usual form), graphite, O₂ molecules, N₂ molecules, H₂ molecules and Cl₂ molecules.", "The magnetic order is undecided, since the lowest states are too close to rank with confidence.", "The gap depends on the order: in r²SCAN+rVV10 and on the same k-points, another state, with opposed spins and no net moment, has a gap that is 0.07 eV wider.", "The band gap is indirect, from Γ to the zone-boundary point k = (0.5, 0.5, −0.5). Both edges of the gap belong to the minority spin. The least direct gap within one spin lies at the zone-boundary point k = (0.5, 0.5, −0.5). Here k is in the reciprocal axes of the conventional cell."]}, "run_times": {"relaxation_and_ground_state": ["The learned potential PET-OMat, first guess at the structure, which DFT may not use (50 atoms): 16 s on 4 vCPUs (Intel Xeon).", "r²SCAN+rVV10 single point, 16 runs: from 12 s (50 atoms, 12 k-points, light settings) to 4.9 min (100 atoms, 40 k-points, spin-polarised) on 16 vCPUs (AMD EPYC), summing to 13 min.", "r²SCAN+rVV10 relaxation, 4 runs (50 atoms, spin-polarised): from 30 s (20 k-points, 2 steps) to 82 s (20 k-points, 10 steps) on 16 vCPUs (AMD EPYC), summing to 4.0 min.", "r²SCAN+rVV10 single point with band energies, 2 runs (50 atoms, 80 k-points, spin-polarised): 2.1 min (bands at 70 k-points) and 2.8 min (bands at 62 k-points) on 16 vCPUs (AMD EPYC).", "Together these used 5.8 vCPU-hours."]}}